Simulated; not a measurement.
{"formula": "ScCo12B6", "space_group": "R-3m", "property": "core-level shift in X-ray photoemission", "of": {"line": "Co 2p", "reference": "CoTe₂, in space group 164"}, "method": {"name": "r²SCAN without spin–orbit coupling, with a core electron lifted to the Fermi level on one atom in a supercell of 76 atoms, and the valence electrons relaxed (ΔSCF). Our own script subtracts the reference crystal's result", "program": "VASP 6.6.1", "known_error": "Our only tests on magnets were ten lines of Fe, Co, Ni, NiO, Co₃Sn₂S₂, CuBi₂O₄ and VN (to which r²SCAN gives moments), of which divalent Cu's lay 1.5 eV below the measured one, and the others from 0.7 below to 0.4 above, while in ionic oxides without moments most lines were about 1 eV too high."}, "notes": ["The sites of Co are numbered as the structure lists them, and a value without a site is the mean over its atoms.", "A positive shift is a higher binding energy than the reference's. The initial-state part is from the level's depth in the ground state, and the screening part is positive where the hole is screened less well than in the reference. Satellites, vibrations and surfaces are left out.", "The level's depth is from the crystal's own cell, and the screening part from two runs of the supercell with the same settings, with the hole and without. There the hole's atom is a species of its own, and the others may have softer PAW files.", "The reference was calculated at its structure as relaxed in r²SCAN+rVV10.", "The remaining notes are on the crystal's structure and ground state.", "r²SCAN puts the magnetic metals Cr, Fe and Co too low in energy beside many of their compounds, so one that has been made can seem unstable, most of all where that element is among its competing phases.", "r²SCAN can give a metal moments that are too large, or that the real one lacks, and can choose the wrong order."], "caution": "The crystal's structure or ground state is in some doubt; see the notes after the results.", "values": {"binding_energy_from_the_fermi_level_eV": 778.28, "binding_energy_shift_eV": 0.22, "initial_state_part_eV": 0.6, "screening_part_eV": -0.37, "binding_energy_from_the_fermi_level_by_site_eV": {"Co1": 778.38, "Co2": 778.18}, "binding_energy_shift_by_site_eV": {"Co1": 0.32, "Co2": 0.12}, "initial_state_part_by_site_eV": {"Co1": 0.53, "Co2": 0.67}, "screening_part_by_site_eV": {"Co1": -0.21, "Co2": -0.54}, "counted_from": "the Fermi level", "reference_counted_from": "the Fermi level"}, "structure": {"cell": {"a": 9.304, "c": 7.289}, "sites": [["Sc", "3a", 0, 0, 0], ["Co", "18g", 0.3685, 0, 0.5], ["Co", "18h", 0.0896, 0.9104, 0.3628], ["B", "18h", 0.151, 0.849, 0.6161]], "relaxed_in": "r²SCAN", "starting_structure": "a calculated one from the Alexandria database"}, "ground_state": {"method": "r²SCAN", "program": "our DFT code", "energy_above_hull_meV_per_atom": 66, "magnetic_order": "ferromagnetic", "kind_of_order_is_decided_in_this_method": false}, "notes_on_the_results": {"notes": ["The spins were started in the crystal's ferromagnetic order. The reference, CoTe₂, is calculated with no moments allowed, so any shift includes what the moments themselves do. The calculated moment on Co, if it is real, would split the line into a multiplet. That is left out, since the level is averaged over both spins, so a spectrum's tallest peak may lie elsewhere. The hole changes its atom's valence moment from 0.5 to 0.1 μB at Co1 and from 1.4 to 0.3 μB at Co2. A real line then has satellites, and this is the energy of its best screened part.", "The remaining notes are on the crystal's structure and ground state.", "The magnetic order is undecided, since the lowest states are too close to rank with confidence."]}, "run_times": {"this_property": ["VASP, r²SCAN ground state with its core levels, 2 runs: 1.9 min (3 atoms, 3,600 k-points) and 17 min (19 atoms, 540 k-points, spin-polarised) on 16 vCPUs.", "VASP, r²SCAN ΔSCF core-level binding energy from a ground state and a core-hole run, 3 runs: from 18 min (54 atoms, 25 k-points) to 1.7 h (76 atoms, 50 k-points, spin-polarised) on 16 vCPUs, summing to 3.3 h.", "Together these used 57 vCPU-hours.", "Its runs, timed or not, include those on its reference."]}}